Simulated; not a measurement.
{"formula": "RbLuO2", "space_group": "R-3m", "property": "point defect", "of": {"defect": "Fe on Lu's site"}, "method": {"name": "r²SCAN supercell at one k-point, searched from several starting structures in PBEsol, corrected for its size, and set against HSE06's band edges", "program": "VASP 6.6.1, with our DFT code for the band edges and the permittivity, and pydefect 0.10.1 for the correction", "known_error": "Twenty-nine levels of Ti to Cu, nearly all in tetrahedral semiconductors, were 0.2 eV from measured ones on average, but both in gaps of over 3.5 eV were 0.8 too high; formation energies were 0.5 eV off for Schottky and Frenkel pairs, nearly all in halides, and a like calculation of neutral oxygen vacancies was 0.8 eV off."}, "notes": ["Charges from +3 to −3 were calculated, in a supercell of 48 atoms whose images lie 9.6 Å apart. There, at one mean-value k-point, away from Γ, VASP relaxed 38 defect structures with PBEsol, and then, with r²SCAN, the best at each charge that the defect held. A relaxation stops, often at its first step in the second functional, once it is predicted to gain under 4 meV more in the first or 8 meV in the second, and that gain is counted. One that runs out of steps may have up to 50 meV left. The size correction (after Kumagai and Oba) uses a static permittivity of 9.8 to 16.7 by axis.", "Only the nearest neighbours are listed, so longer bonds may be left out.", "The remaining notes are on the crystal's structure and ground state.", "The gap in r²SCAN is typically 20 to 30% too narrow, by our tests."], "caution": "Some of these results are doubtful; see the notes after them.", "structure": {"cell": {"a": 3.4, "c": 19.464}, "sites": [["Rb", "3a", 0, 0, 0], ["Lu", "3b", 0, 0, 0.5], ["O", "6c", 0, 0, 0.2246]], "relaxed_in": "r²SCAN", "starting_structure": "a measured one from the Crystallography Open Database"}, "values": {"stable_charges": null, "transition_levels": null, "formation_energy_with_fermi_level_at_valence_band_top_eV": null, "formation_energy_with_fermi_level_in_mid_gap_eV": null}, "ground_state": {"method": "r²SCAN", "program": "our DFT code", "energy_above_hull_meV_per_atom": 0, "magnetic_order": "none"}, "notes_on_the_results": {"notes": ["The band edges are HSE06's, by our DFT code, 5.0 eV apart. Aligned by the mean electrostatic potential, HSE06's valence-band top lies 0.94 eV below r²SCAN's, and its conduction-band bottom 0.29 eV above r²SCAN's, whose gap is 3.78 eV with the supercell's settings. Unless it is said below, a deep level stays put while those edges move, so its depth changes by that edge's shift.", "The defect's levels aren't settled, since r²SCAN puts Lu's 4f levels so high that they make much of the valence-band top, and would take a hole that belongs elsewhere.", "What follows is what came out all the same, and none of it is settled. As the Fermi level rises through the gap, the defect's charge goes from +2 to +1, then 0, then −1, then −2. (+2/+1) lies 0.98 eV above the valence-band top and 4.04 eV below the conduction-band bottom. (+1/0) lies 1.37 eV above the valence-band top and 3.65 eV below the conduction-band bottom. (0/−1) lies 3.24 eV above the valence-band top and 1.78 eV below the conduction-band bottom. (−1/−2) lies 4.99 eV above the valence-band top and 0.03 eV below the conduction-band bottom.", "At a charge of −1, with four unpaired electrons and 92% of the atoms' spin on one Fe, it has 6 O at 2.20 to 2.35 Å, where Lu had 6 O at 2.26 Å. At a charge of −2, with three unpaired electrons and 90% of the atoms' spin on one Fe, it has 6 O at 2.38 to 2.45 Å, where Lu had 6 O at 2.26 Å. At a charge of 0, with five unpaired electrons and 84% of the atoms' spin on one Fe, it has 6 O at 2.17 Å, where Lu had 6 O at 2.26 Å. At a charge of +1, with four unpaired electrons and 87% of the atoms' spin on one Fe, it has 6 O at 1.92 to 2.40 Å, where Lu had 6 O at 2.26 Å. At a charge of +2, with three unpaired electrons and 95% of the atoms' spin on one Fe, it has 6 O at 1.93 to 1.99 Å, where Lu had 6 O at 2.26 Å.", "Formation energy, not settled: 1.63 eV with the Fermi level in mid-gap (−0.73 eV at the valence-band top and −0.18 eV at the conduction-band bottom), under the conditions of growth that favour the defect most, with chemical potentials, counted from the elements at 0 K, of 0.00 eV for Fe and −4.62 eV for Lu, in equilibrium with solid RbFeO₂ from the Materials Project. Where the energy is below zero, the defect would form until it had moved the Fermi level.", "At a charge of −1 the defect can capture a hole from the valence-band top, which frees 3.24 eV. Its luminescence isn't settled, since its levels aren't, so these numbers are only for information. The atoms then move, by 1.8 amu^½ Å in mass-weighted distance, and give 1.08 eV to phonons, so the emission peaks at 2.16 eV. Of that relaxation, 0.42 eV is the correction for the cell's size, mostly for the ions' polarisation beyond it. The motion and its forces are only those within the cell. By the forces that set off that motion, the phonons' mean energy is 47 meV, and so the Huang–Rhys factor is 23. That makes the band 0.53 eV wide at half its height in the cold, and 0.62 eV at 300 K. The two states' parabolas cross 1.1 eV up, which is the classical barrier to capture without light. Any error in HSE06's gap passes into these energies.", "At a charge of +1 at least one starting structure didn't settle, or rearranged the whole cell, and is left out. Where Fe has a partly filled d or f shell, its levels are less sure, since r²SCAN misplaces such a shell. That near the conduction-band bottom, and at so high a charge, (−1/−2) may not lie in the gap at all, given the error of the correction for the cell's size.", "Another form of this crystal is 2 meV per atom lower, so this one may be unstable to a distortion that this supercell can't hold."]}, "run_times": {"this_property": ["Our DFT code, r²SCAN single point (4 atoms, 196 k-points): 6 s on 4 vCPUs (Intel Xeon).", "Our DFT code, HSE06 single point with band energies (4 atoms, 100 k-points, bands at 1 k-point): 11 s on 16 vCPUs (Intel Xeon).", "Our DFT code, r²SCAN single point with band energies (4 atoms, 432 k-points, bands at 4 k-points): 5 s on 4 vCPUs (Intel Xeon).", "Our DFT code, r²SCAN DFPT Γ-point phonons, permittivity and Born charges with their ground state (4 atoms, 196 k-points, further k-points of its own for the field's response): 21 s on 4 vCPUs (AMD EPYC).", "pydefect, finite-size charge corrections, 39 runs: 1 to 3 s each on 4 vCPUs, summing to 82 s.", "Its runs, timed or not, include those on the perfect crystal, and any on an element, but not those behind its hull of competing phases."]}}